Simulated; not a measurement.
{"material": "amorphous Ge₂₈Se₄₉S₂₃", "nominal_atomic_percent": {"Ge": 28.0, "S": 23.0, "Se": 49.0}, "how_its_cells_were_made": "A learned potential (a NEP) cooled 6 melts of about 100 atoms (starting temperature 1200 K) at 0.7 K/ps, under 0.3 GPa, and another, PET-MAD, annealed them. VASP, in r²SCAN+rVV10 without spin, then relaxed each glass's atoms and volume at 0 K. The melts were cooled under a load, which was chosen to bring six trial glasses near their measured densities. So fast a quench leaves more disorder than a real glass has, and the composition may really crystallise or unmix.", "cell": "Number 2 of 6. One cell's values scatter about the glass's.", "atoms_in_the_cell": {"Ge": 28, "S": 23, "Se": 49}, "structure": {"method": "A learned potential's quench, last relaxed in r²SCAN+rVV10 by our DFT code.", "cubic_cell_side_angstrom": 14.66, "positions_angstrom": {"Ge": [[7.74, 4.87, 2.32], [4.62, 14.09, 8.41], [1.69, 4.76, 2.61], [6.23, 2.99, 14.48], [7.77, 7.82, 11.0], [2.42, 4.37, 11.42], [9.14, 1.77, 1.69], [7.45, 11.0, 11.6], [9.01, 3.63, 7.99], [1.19, 8.18, 2.69], [2.74, 0.42, 6.36], [1.49, 6.34, 14.22], [10.1, 13.94, 3.99], [4.64, 1.49, 11.68], [14.36, 10.42, 0.44], [6.92, 5.24, 5.84], [13.71, 6.36, 11.93], [1.22, 13.46, 0.35], [10.88, 6.01, 11.29], [8.04, 9.83, 7.95], [0.18, 2.7, 5.49], [1.27, 10.49, 5.49], [3.48, 0.62, 0.25], [0.84, 9.24, 8.12], [12.27, 2.32, 7.21], [11.23, 2.49, 10.57], [11.44, 13.02, 12.2], [9.82, 11.02, 5.85]], "S": [[4.67, 14.52, 13.18], [6.69, 5.1, 0.36], [2.27, 2.59, 6.36], [5.44, 10.03, 11.87], [5.84, 3.28, 12.29], [0.9, 6.55, 4.08], [10.88, 10.48, 3.97], [6.19, 8.11, 2.74], [9.73, 3.9, 2.09], [11.79, 4.52, 9.88], [2.4, 14.11, 8.38], [1.28, 1.0, 14.63], [4.98, 0.21, 6.35], [13.88, 8.72, 1.8], [6.82, 3.84, 7.58], [8.65, 5.83, 11.39], [7.93, 1.56, 14.48], [9.84, 5.7, 7.86], [3.23, 5.28, 13.28], [11.19, 11.57, 13.89], [14.15, 9.37, 6.34], [0.49, 7.77, 12.79], [9.12, 9.52, 11.5]], "Se": [[14.06, 12.54, 1.52], [8.18, 7.13, 2.97], [8.91, 2.47, 10.08], [13.59, 4.25, 6.83], [1.36, 12.38, 12.91], [3.04, 7.32, 9.94], [3.82, 5.16, 9.64], [0.09, 4.42, 10.99], [9.65, 11.9, 2.79], [2.25, 10.19, 3.39], [12.62, 1.15, 9.25], [3.33, 13.28, 1.47], [13.51, 0.75, 5.96], [13.07, 0.11, 12.51], [2.42, 2.0, 11.2], [0.22, 12.56, 5.75], [1.9, 10.41, 14.12], [5.98, 7.99, 12.55], [13.94, 12.38, 9.49], [7.82, 12.77, 13.08], [0.08, 2.93, 3.2], [10.18, 13.33, 6.29], [2.8, 7.75, 0.95], [0.94, 7.02, 8.86], [1.7, 13.93, 4.56], [5.14, 6.86, 6.01], [7.45, 11.93, 9.29], [11.11, 0.62, 1.07], [10.38, 9.74, 7.78], [5.14, 11.75, 8.76], [6.48, 3.78, 4.0], [9.28, 14.0, 11.75], [11.99, 0.54, 3.29], [4.64, 6.9, 3.72], [12.3, 7.74, 10.49], [2.89, 9.93, 7.14], [12.71, 10.07, 13.37], [8.16, 0.58, 3.51], [11.73, 11.96, 10.09], [6.81, 8.04, 8.82], [10.08, 2.34, 6.3], [11.69, 1.97, 12.86], [0.33, 10.39, 10.15], [5.97, 0.73, 9.85], [9.08, 6.24, 5.82], [0.03, 4.99, 0.7], [11.92, 5.64, 13.37], [4.41, 2.53, 1.26], [7.46, 10.51, 5.79]]}}, "density": {"method": "The volume that VASP's r²SCAN+rVV10 gave after the learned potential's quench.", "known_error": "It was about 4% under the measured density in 32 chalcogenide glasses and films.", "g_per_cm3": 3.5}, "thermal_conductivity": {"method": "Calculated by the harmonic theory of Allen and Feldman, in r²SCAN+rVV10 without spin, by our plane-wave PAW DFT code. That relaxed the cell's atoms again at its volume, to 0.003 eV/Å, and found its force constants by perturbation theory, at 300 eV and Γ. They were interpolated to 4×4×4 wavevectors, with the long-ranged forces of the Born charges. A mode's diffusivity sums its couplings to the others by the heat flux, and we gave that sum's delta function a Gaussian's standard deviation of 0.48 meV, which is four spacings of the lower half of the modes. The modes have Bose–Einstein statistics, and the structure is frozen at every temperature. Anharmonicity, the long free paths of sound waves, any electrons' heat and a film's interfaces are left out.", "known_error": "It usually reads low, and it failed its check on changes. For about 35 chalcogenide glasses and films at room temperature, it gave a median of about 0.75 of the measured value, and 0.6 to 1.15 for eight in ten. Most bulk selenides read about 0.7, as did Ge₂Sb₂Te₅, the best-measured film, while one laboratory's films and two Te-rich glasses mostly read high. It followed the changes among bulk Ge–Ga–Se glasses, but among like tellurides it did worse than assuming none. Other temperatures are unchecked, and many such glasses soften or crystallise below 600 K.", "at_300_k_w_per_m_k": 0.127, "along_x_y_and_z_at_300_k_w_per_m_k": [0.108, 0.137, 0.137], "by_temperature_w_per_m_k": {"100 K": 0.112, "150 K": 0.12, "200 K": 0.124, "250 K": 0.126, "300 K": 0.127, "400 K": 0.128, "500 K": 0.129, "600 K": 0.129}}, "dielectric_response": {"method": "Perturbation theory in r²SCAN+rVV10 by our DFT code, on one shifted k-point, with the ions' part from the harmonic modes at Γ. One soft mode can dominate that part in a cell.", "known_error": "These weren't checked against measurements, and defect levels in a quenched cell's gap can inflate them. In 99 chalcogenide cells the electronic constant was a median 6% above that of a method in VASP, and the static one 9%.", "electronic_dielectric_constant": 5.14, "static_dielectric_constant": 6.86, "mean_born_charges_e": {"Ge": 2.34, "S": -1.28, "Se": -0.74}}, "run_times": ["r²SCAN+rVV10 relaxation, perturbation theory with a field and Allen–Feldman sums in our DFT code (100 atoms): 1,060 s on 16 vCPUs (AMD EPYC)."]}